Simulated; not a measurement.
{"formula": "Ca2La3NpN6", "space_group": "P-1", "property": "orbital make-up of the electronic states", "method": {"name": "r²SCAN, with Löwdin's projections of the states", "program": "our DFT code", "known_error": "In our tests on 61 crystals, our DFT code and VASP agreed within 0.05 eV on a centre and 1 point on a share nine times in ten, but another choice of orbitals often changes a share by 10 to 60% of itself, and typically moves a centre by 0.1 eV, or by 0.3 for an early metal's d and 0.7 for a metal's p."}, "notes": ["Our DFT code projects the states on free atoms' orbitals, made orthogonal by Löwdin's method, and our own script averages over energy, so counts and shares are approximate.", "A shell's centre is the mean energy of the middle 80% of its filled states, over all its element's atoms, and its marks are the means around their 10% and 90% points. Its count includes its share of the bonds, so a formally empty shell has one too.", "What a shell has below the lowest energy that is counted, as in the 2s bands of N, O and F, is left out, so its count can be short.", "Energies are from the Fermi level, and states are counted down to −12 eV. A shell may have gaps between its marks, so its centre is a mean and needn't be a level. Weight in a distant band can pull a mark far out, and the centre too.", "In reality the 5f states of Np are much changed by spin–orbit coupling and by correlation, which are left out, so their figures are only a rough guide.", "Densities of states are of both spins, and are converged to about 5%, except beside narrow peaks and in dips. Those at the Fermi level are averaged over about 0.1 eV, so beside a steep edge they take in its tail.", "The rest of the states lies in shells that aren't named, such as most elements' outer s, or in no orbital, as between the atoms. Most metals' empty p shells aren't projected on, so their neighbours' counts and shares take in part of that weight.", "The empty d shell of Ca is projected on for the shares, and not for the counts.", "The d shells of Ca, La and Np are wide enough to take in part of the neighbours' states, so their weight in the filled states and at the Fermi level can be too high.", "The f shell of La is empty in the free atom, so its count is mixed in from other states, and its weight in the filled states and at the Fermi level depends much on the projection.", "The remaining notes are on the crystal's structure and ground state.", "A partly filled 5f shell has several states in r²SCAN, and a calculation can end in one that is up to 0.1 eV per atom above the lowest, with another gap and another ranking of the magnetic orders. In our tests, r²SCAN's volumes for metals with moments on uranium, plutonium or americium ran from 6% too small to 15% too large. An order of the 5f electrons can distort a crystal far more here than it really does: in our tests it strained a cubic one by 3.5%.", "The ground state's moments on neptunium are the spins alone, without the orbital moments that spin–orbit coupling brings. The real moments on neptunium, and their order, may be quite different, and in many such metals they vanish.", "DFT can miss strong correlation in the 5f bands of neptunium, so the real states at the Fermi level may be quite different.", "r²SCAN can give a metal moments that are too large, or that the real one lacks, and can choose the wrong order."], "caution": "The crystal's structure or ground state is in some doubt; see the notes after the results.", "values": {"filled_shells": {"La 5d": {"electrons_per_atom": 1.5, "centre_eV": -2.54, "lower_mark_eV": -3.7, "upper_mark_eV": -1.4}, "La 4f": {"electrons_per_atom": 0.2, "centre_eV": -2.01, "lower_mark_eV": -3.6, "upper_mark_eV": -1.2}, "Np 6d": {"electrons_per_atom": 1.8, "centre_eV": -3.0, "lower_mark_eV": -3.9, "upper_mark_eV": -1.9}, "Np 5f": {"electrons_per_atom": 3.8, "centre_eV": -1.38, "lower_mark_eV": -2.8, "upper_mark_eV": -0.3}, "N 2p": {"electrons_per_atom": 4.1, "centre_eV": -2.32, "lower_mark_eV": -3.5, "upper_mark_eV": -1.3}}, "states_at_the_fermi_level_per_eV_per_atom": 0.008, "mean_states_per_eV_per_atom_in_ranges_from_the_fermi_level": {"−1.5 to 0 eV": 0.39, "−0.3 to 0 eV": 0.2, "0 to 0.3 eV": 0.016, "0 to 1.5 eV": 0.39}, "shares_at_the_fermi_level_percent": {"Np 5f": 57, "La 5d": 16, "N 2p": 16, "Ca 3d": 5, "Np 6d": 2, "La 4f": 2, "the rest": 2}, "states_at_the_fermi_level_per_eV_per_atom_of_its_element": {"Ca 3d": 0.002, "La 5d": 0.005, "La 4f": 0.001, "Np 6d": 0.002, "Np 5f": 0.054, "N 2p": 0.002}}, "structure": {"cell": {"a": 6.21, "b": 6.286, "c": 6.295, "alpha": 70.46, "beta": 60.47, "gamma": 80.17}, "sites": [["Ca", "2i", 0.3301, 0.5, 0.839], ["La", "1a", 0, 0, 0], ["La", "2i", 0.3313, 0.001, 0.3303], ["Np", "1g", 0, 0.5, 0.5], ["N", "2i", 0.0012, 0.247, 0.2722], ["N", "2i", 0.2752, 0.2928, 0.5709], ["N", "2i", 0.3127, 0.7505, 0.1088]], "relaxed_in": "r²SCAN", "starting_structure": "a calculated one from the Alexandria database"}, "ground_state": {"method": "r²SCAN", "program": "our DFT code", "energy_above_hull_meV_per_atom": 39, "magnetic_order": "ferromagnetic", "kind_of_order_is_decided_in_this_method": false}, "notes_on_the_results": {"notes": ["Within 1.5 eV of the Fermi level the density of states, per eV and atom and averaged over about 0.1 eV, is highest (1.18) at the lower end of that range. Within 1.5 eV of the Fermi level it is lowest (0.006) at +0.05 eV.", "The remaining notes are on the crystal's structure and ground state.", "The crystal's relaxation began in space group C2/m with 12 atoms in the primitive cell, and didn't keep that symmetry.", "The magnetic order is undecided, since the lowest states are too close to rank with confidence.", "The ground state's bands, in r²SCAN, touch or overlap only slightly, and that functional can close a real gap."]}, "run_times": {"this_property": ["Our DFT code, r²SCAN single point with density of states, 2 runs (24 atoms, 144 k-points, 847-point k-mesh for the density of states, spin-polarised): 14 min each on 16 vCPUs (Intel Xeon).", "Of these, the runs added for the analysis of the shells (methods run: r²SCAN) used 3.7 vCPU-hours.", "Of these, the runs added for the analysis of the Fermi level (methods run: r²SCAN) used 3.8 vCPU-hours.", "A calculation may also rest on runs that weren't added for it."]}}